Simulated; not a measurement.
{"formula": "Ba3Al2S6", "space_group": "C2/c", "property": "Seebeck coefficient against doping and temperature", "of": {"carriers": "holes"}, "method": {"name": "Boltzmann equation at a constant relaxation time, on r²SCAN's bands with spin–orbit coupling and without rVV10", "program": "The DFT code and BoltzTraP2 26.3.1", "known_error": "In our only tests with gaps over 1 eV in r²SCAN, on three oxides and TiCoSb, whose gaps reach 2.2 eV, it fell short of all 14 measured coefficients, typically by a third. Our checks add no k-points between the lines that a note describes, so a value can occasionally be off by several times what they show, above all where many bands cross near an edge, as in a supercell."}, "notes": ["Each mass is that of one parabolic band with as many holes and the same conductivity or Seebeck coefficient.", "The values without an axis are for grains of all orientations side by side. In so low a symmetry the axes are the conductivity's principal ones, which are found anew at each doping and temperature.", "While one sign of carrier conducts, the coefficient depends on how the relaxation time changes with energy, and not on its length. The second set of values has scattering in proportion to the density of states, which in doped crystals missed measurements by more, nearly always falling short, and sometimes had the wrong sign.", "The highest power factor is sought among the dopings of 10¹⁷ to 10²¹ per cm³ that give the coefficient the carriers' own sign, and leave the Fermi level within 0.5 eV of the gap.", "Doping only moves the Fermi level in the static crystal's bands, which is crude at 10²¹ per cm³. Phonon drag and polarons are left out, and whether the crystal can be so doped or so heated isn't calculated.", "The remaining notes are on the crystal's structure and ground state.", "The gap in r²SCAN+rVV10 is typically 20 to 30% too narrow, by our tests."], "structure": {"cell": {"a": 9.053, "b": 14.452, "c": 8.983, "beta": 91.94}, "sites": [["Ba", "4e", 0, 0.0358, 0.25], ["Ba", "8f", 0.0987, 0.3627, 0.01], ["Al", "8f", 0.1831, 0.1652, 0.5672], ["S", "8f", 0.0587, 0.1433, 0.9565], ["S", "8f", 0.1833, 0.4503, 0.3366], ["S", "8f", 0.2273, 0.3069, 0.6675]], "relaxed_in": "r²SCAN+rVV10", "starting_structure": "a guess, made by putting other elements into another crystal's structure, and relaxing or resizing it with learned potentials"}, "values": {"net_doping_per_cm3": [1e+18, 1e+19, 1e+20, 1e+21], "seebeck_coefficient_microvolt_per_K": {"300 K": [570, 373, 190, 61], "600 K": [678, 480, 285, 112], "900 K": [735, 537, 340, 156]}, "seebeck_coefficient_with_scattering_by_density_of_states_microvolt_per_K": {"300 K": [496, 299, 113, -3], "600 K": [605, 407, 213, 53], "900 K": [668, 470, 274, 96]}, "seebeck_coefficient_by_axis_microvolt_per_K": {"best conducting": {"300 K": [568, 372, 190, 65], "600 K": [675, 477, 282, 104], "900 K": [723, 524, 327, 136]}, "second": {"300 K": [573, 376, 190, 44], "600 K": [675, 477, 282, 112], "900 K": [741, 543, 347, 169]}, "third": {"300 K": [576, 379, 195, 58], "600 K": [697, 499, 306, 149], "900 K": [782, 584, 388, 216]}}, "conductivity_over_relaxation_time_1e18_per_ohm_m_s": {"300 K": [0.015, 0.14, 1.3, 6.3], "600 K": [0.0076, 0.076, 0.72, 4.9], "900 K": [0.0052, 0.052, 0.5, 4.0]}, "conductivity_over_relaxation_time_by_axis_1e18_per_ohm_m_s": {"best conducting": {"300 K": [0.03, 0.3, 2.6, 13], "600 K": [0.016, 0.15, 1.5, 9.9], "900 K": [0.01, 0.1, 0.99, 7.6]}, "second": {"300 K": [0.0086, 0.085, 0.76, 3.5], "600 K": [0.0044, 0.044, 0.41, 2.7], "900 K": [0.003, 0.03, 0.29, 2.3]}, "third": {"300 K": [0.0052, 0.052, 0.46, 2.3], "600 K": [0.0029, 0.029, 0.28, 2.0], "900 K": [0.0023, 0.023, 0.23, 2.0]}}, "fermi_level_below_the_valence_band_top_eV": {"300 K": [-0.11, -0.05, 0.02, 0.11], "600 K": [-0.3, -0.18, -0.06, 0.09], "900 K": [-0.51, -0.33, -0.15, 0.05]}, "conductivity_mass_in_electron_masses": {"300 K": [1.9, 1.9, 2.2, 4.5], "600 K": [3.7, 3.7, 3.9, 5.8], "900 K": [5.4, 5.4, 5.6, 7.1]}, "seebeck_mass_in_electron_masses": {"300 K": [1.8, 1.8, 1.9, 2.1], "600 K": [2.1, 2.1, 2.1, 2.1], "900 K": [2.2, 2.2, 2.2, 2.2]}, "highest_power_factor_over_relaxation_time_1e10_W_per_m_K2_s": {"300 K": 4.7, "600 K": 7.7, "900 K": 9.9}, "doping_at_that_power_factor_per_cm3": {"300 K": 2e+20, "600 K": 4e+20, "900 K": 7e+20}, "seebeck_coefficient_at_that_power_factor_microvolt_per_K": {"300 K": 159, "600 K": 182, "900 K": 181}, "gap_of_these_bands_eV": 3.43}, "ground_state": {"method": "r²SCAN+rVV10", "program": "dft", "energy_above_hull_meV_per_atom": 3, "magnetic_order": "none"}, "notes_on_the_results": {"notes": ["The bands have a gap of 3.43 eV, against a gap of 3.43 eV without spin–orbit coupling.", "Within 0.3 eV of their top, the valence bands have maxima at Γ (one valley), at a point near k = (0.04, 1, −0.35) (2 valleys, 0.10 eV lower) and at the zone-boundary point k = (0, 1, 0.5) (one valley, 0.14 eV lower). Here k is in the reciprocal axes of the conventional cell. Valleys with a barrier of under 15 meV between them count as one. Where two bands cross, the interpolation can make the crossing look like a valley.", "The sums count the calculated bands' states within 1.2 eV of the band edges, with BoltzTraP2's limit on the Fermi function's argument (fd._FD_XMAX) set to 60. For the second set, our script finds the mean squared velocity at each energy in bins of 0.005 meV, on up to eight randomly shifted k-meshes.", "BoltzTraP2 interpolated the bands from 457 k-points that symmetry leaves distinct, and misses further points near the edges by about 1 meV. The crystal's lattice planes lie up to 9.0 Å apart, so each k-point near a band edge was put on a line of 12 across the zone, at right angles to those planes. As a check, the sums were repeated with lines of half as many, and with a Fourier series that is smoother from one line to the next, each time with other random shifts. That changes the given tables of Seebeck coefficients and conductivities by 2% or less, with a coefficient's size taken as at least 86 μV/K and at most 500."]}, "run_times": {"this_property": ["r²SCAN single point (22 atoms, 16 k-points): 13 s on 4 vCPUs (AMD EPYC).", "r²SCAN single point (22 atoms, 72 k-points): 9 s on 16 vCPUs (AMD EPYC).", "r²SCAN single point with band energies, 3 runs (22 atoms, 16 k-points): from 8 s (bands at 15 k-points) to 13 s (bands at 60 k-points) on 16 vCPUs (AMD EPYC), summing to 32 s.", "r²SCAN+SOC single point with band energies, 3 runs (22 atoms, 16 k-points): from 24 s (bands at 29 k-points) to 3.0 min (bands at 147 k-points) on 16 vCPUs, summing to 4.3 min.", "r²SCAN+SOC single point with band energies, 2 runs (22 atoms, 16 k-points): 1.9 min (bands at 143 k-points) and 2.3 min (bands at 144 k-points) on 16 vCPUs (Intel Xeon).", "BoltzTraP2, band interpolation and Boltzmann transport, 3 runs (22 atoms, 22 bands): from 10 s (457 irreducible k-points) to 14 s (277 irreducible k-points) on 4 vCPUs (AMD EPYC), summing to 36 s.", "BoltzTraP2, band interpolation and search for valleys (22 atoms, 22 bands, 176 irreducible k-points): 2 s on 4 vCPUs (AMD EPYC).", "Together these used 2.5 vCPU-hours."]}}